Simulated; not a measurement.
{"formula": "Ba2ScAlTe5", "space_group": "Cmc2_1", "property": "orbital make-up of the electronic states", "method": {"name": "r²SCAN+rVV10, with Löwdin's projections of the states", "program": "our DFT code", "known_error": "In our tests on 61 crystals, our DFT code and VASP agreed within 0.05 eV on a centre and 1 point on a share nine times in ten, but another choice of orbitals often changes a share by 10 to 60% of itself, and typically moves a centre by 0.1 eV, or by 0.3 for an early metal's d and 0.7 for a metal's p."}, "notes": ["Our DFT code projects the states on free atoms' orbitals, made orthogonal by Löwdin's method, and our own script averages over energy, so counts and shares are approximate.", "A shell's centre is the mean energy of the middle 80% of its filled states, over all its element's atoms, and its marks are the means around their 10% and 90% points. Its count includes its share of the bonds, so a formally empty shell has one too.", "Energies are from the valence-band top, and states are counted down to −17 eV. A shell may have gaps between its marks, so its centre is a mean and needn't be a level. Weight in a distant band can pull a mark far out, and the centre too.", "The shares of the highest filled and the lowest empty state are means over any states that are degenerate with them. Those within 0.3 eV can differ, since a flatter band nearby can outweigh that state.", "The rest of the states lies in shells that aren't named, such as most elements' outer s, or in no orbital, as between the atoms. Most metals' empty p shells aren't projected on, so their neighbours' counts and shares take in part of that weight.", "The empty d shell of Ba is projected on for the shares, and not for the counts.", "The d shells of Ba and Sc are wide enough to take in part of the neighbours' states, so their weight in the filled states can be too high.", "These states are calculated without spin–orbit coupling, which would split Ba 5p and Te 5p.", "The remaining notes are on the crystal's structure and ground state.", "The gap in r²SCAN+rVV10 is typically 20 to 30% too narrow, by our tests.", "With spin–orbit coupling a gap in r²SCAN+rVV10 is usually too narrow, so it needn't be nearer the real one than the gap without."], "structure": {"cell": {"a": 4.408, "b": 19.972, "c": 14.038}, "sites": [["Ba", "4a", 0, 0.1219, 0], ["Ba", "4a", 0, 0.1288, 0.3675], ["Sc", "4a", 0, 0.2065, 0.6626], ["Al", "4a", 0, 0.4367, 0.2573], ["Te", "4a", 0, 0.0496, 0.6493], ["Te", "4a", 0, 0.2952, 0.0271], ["Te", "4a", 0, 0.3093, 0.3109], ["Te", "4a", 0, 0.3479, 0.6819], ["Te", "4a", 0, 0.5004, 0.4161]], "relaxed_in": "r²SCAN+rVV10", "starting_structure": "a calculated one from the Alexandria database"}, "values": {"filled_shells": {"Ba 5p": {"electrons_per_atom": 6.0, "centre_eV": -12.98, "lower_mark_eV": -13.2, "upper_mark_eV": -12.3}, "Sc 3d": {"electrons_per_atom": 1.6, "centre_eV": -1.85, "lower_mark_eV": null, "upper_mark_eV": -0.9}, "Al 3p": {"electrons_per_atom": 1.9, "centre_eV": null, "lower_mark_eV": null, "upper_mark_eV": -1.8}, "Te 5s": {"electrons_per_atom": 1.8, "centre_eV": -10.31, "lower_mark_eV": -11.4, "upper_mark_eV": -8.4}, "Te 5p": {"electrons_per_atom": 4.9, "centre_eV": -1.82, "lower_mark_eV": -3.6, "upper_mark_eV": -0.6}}, "shares_within_0.3_eV_of_the_valence_band_top_percent": {"Te 5p": 89, "Ba 5d": 4, "Sc 3d": 3, "Al 3p": 1, "the rest": 2}, "shares_within_0.3_eV_of_the_conduction_band_bottom_percent": {"Sc 3d": 61, "Ba 5d": 19, "Te 5p": 6, "Al 3p": 3, "Te 5s": 1, "the rest": 10}, "shares_of_the_highest_filled_state_percent": {"Te 5p": 93, "Sc 3d": 2, "Ba 5d": 2, "Al 3p": 1, "the rest": 2}, "shares_of_the_lowest_empty_state_percent": {"Sc 3d": 55, "Ba 5d": 33, "Te 5p": 3, "Al 3p": 1, "Te 5s": 1, "the rest": 8}}, "ground_state": {"method": "r²SCAN+rVV10", "program": "our DFT code", "energy_above_hull_meV_per_atom": 7, "magnetic_order": "none"}, "notes_on_the_results": {"notes": ["Part of Al 3p lies far down, among the s bands, which pull its lower mark down to −10.9 eV, and can pull its centre too, which comes out at −4.93 eV, so neither is given as a value.", "Part of Sc 3d lies far down, among the s bands, which pull its lower mark down to −6.3 eV, so that isn't given as a value.", "The highest energy at which Ba 5p holds most of the states is −12.71 eV, and the next band begins 1.05 eV above that."]}, "run_times": {"this_property": ["Our DFT code, r²SCAN+rVV10 single point with density of states, 2 runs (18 atoms, 108 k-points, 676-point k-mesh for the density of states): 3.0 to 3.8 min each on 16 vCPUs (AMD EPYC).", "Of these, the runs added for the analysis of the shells (methods run: r²SCAN+rVV10) used 61 vCPU-minutes.", "Of these, the runs added for the analysis of the band edges (methods run: r²SCAN+rVV10) used 48 vCPU-minutes.", "A calculation may also rest on runs that weren't added for it."]}}